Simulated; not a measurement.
{"material": "amorphous La₀.₆Ta₀.₄O₁.₉ on 4H-SiC", "family": "amorphous insulators on GaN and silicon carbide", "design": {"channel": "4H-SiC", "host": "La", "guest": "Ta", "share": 0.4, "nitrogen": 0}, "what": "one periodic stack of amorphous La₀.₆Ta₀.₄O₁.₉ and 4H-SiC(0001), with two interfaces", "formula": "La18Ta12C120H24O69Si120", "method": "Quenched from the melt with the learned potential PET-MAD, and partly relaxed in r²SCAN with the channel's inner planes held. The barriers use this stack's line-up, HSE06 edges for the channel, and dielectric-dependent PBE0 edges for the vibrating glass. The channel is two mirrored halves, whose backs are capped with hydrogen and face each other across a gap.", "check_against_measurements": {"summary": "Barriers for holes were compared with 18 photoemission values from three groups, mostly of simple oxides on GaN. A change of insulator within one group's values was 0.63 eV off, against 1.03 eV for predicting no change, but among the metal oxides alone it was hardly better than predicting no change. Barriers for electrons failed the same check (1.6 eV off, no better than no change), and oxynitrides, the interface's own dipole and the other properties are unchecked.", "properties": {"barrier for holes": {"bar": "missed, with an error in a change of 0.63 eV, where 0.5 was allowed and predicting no change gives 1.03", "least_change_taken_as_resolved": "0.65 eV"}}, "failed": {"barrier for electrons": "an error in a change of 1.63 eV, against a bar of 0.50 and 1.60 for predicting no change"}}, "known_limit": "Against 12 measured cases on GaN and SiC, ten of this method's conduction edges were within about 0.8 eV, as often high as low. MgO's was about 3 eV too low, and that of an oxide of Al and Ti 1.5 eV too high. So a change in the barrier for electrons between insulators was no better than predicting none.", "caveats": ["By our own rule, a cell is partly crystallised if its cations' strongest Bragg peak is over half a perfect crystal's. Glassy ones have 0.15 to 0.4 of it, and some lie between.", "The hybrid's gaps of these glasses can miss those of real films by about 2 eV either way. Silica's is 9.9 eV against a measured 8.9 (Afanas'ev and Stesmans, 2000), and MgO's barriers on GaN are 2.3 eV for holes and 0.1 for electrons, against a measured 1.2 and 2.8 (Supardan and colleagues, 2019)."], "quench_ps": 13.8, "partly_crystallised": false, "strongest_bragg_peak_of_the_cations": 0.312, "barriers_ev": {"electrons": 0.732, "holes": 2.005}, "r2scan_gap_at_one_k_point_ev": 1.805, "largest_force_left_ev_angstrom": 0.288, "structure_from_learned_potential": {"lattice_angstrom": [[9.228, 5.328, 0.0], [-9.228, 5.328, 0.0], [0.0, 0.0, 44.824]], "sites_fractional": [["Si", 0.9997, 0.5007, 0.612], ["Si", 0.1672, 0.8366, 0.6119], ["Si", 0.994, 0.9968, 0.6103], ["Si", 0.1686, 0.3375, 0.6115], ["Si", 0.3295, 0.6669, 0.6136], ["Si", 0.3325, 0.1683, 0.6112], ["Si", 0.4988, 0.5029, 0.6112], ["Si", 0.6638, 0.8365, 0.6098], ["Si", 0.4973, 0.0007, 0.6124], ["Si", 0.6631, 0.3337, 0.6112], ["Si", 0.834, 0.666, 0.6111], ["Si", 0.8325, 0.1709, 0.6112], ["C", 0.1653, 0.6687, 0.5982], ["C", 0.3329, 0.0016, 0.5976], ["C", 0.1636, 0.1656, 0.5981], ["C", 0.3332, 0.5037, 0.5975], ["C", 0.4964, 0.8339, 0.5982], ["C", 0.4982, 0.335, 0.5973], ["C", 0.6686, 0.6701, 0.5977], ["C", 0.8311, 0.0028, 0.5971], ["C", 0.6641, 0.167, 0.5977], ["C", 0.8315, 0.4996, 0.598], ["C", 0.999, 0.8328, 0.5975], ["C", 0.0, 0.3349, 0.5975], ["Si", 0.1667, 0.667, 0.5557], ["Si", 0.3334, 0.0001, 0.5553], ["Si", 0.1662, 0.1665, 0.5554], ["Si", 0.3331, 0.5009, 0.5555], ["Si", 0.4988, 0.8332, 0.5555], ["Si", 0.4995, 0.3334, 0.5552], ["Si", 0.667, 0.6672, 0.5551], ["Si", 0.833, 0.0008, 0.5548], ["Si", 0.6659, 0.1665, 0.5553], ["Si", 0.833, 0.5, 0.5553], ["Si", 0.0, 0.833, 0.5551], ["Si", 0.0001, 0.3338, 0.5553], ["C", 0.1667, 0.5, 0.5413], ["C", 0.3333, 0.8333, 0.5413], ["C", 0.1667, 1.0, 0.5413], ["C", 0.3333, 0.3333, 0.5413], ["C", 0.5, 0.6667, 0.5413], ["C", 0.5, 0.1667, 0.5413], ["C", 0.6667, 0.5, 0.5413], ["C", 0.8333, 0.8333, 0.5413], ["C", 0.6667, 1.0, 0.5413], ["C", 0.8333, 0.3333, 0.5413], ["C", 0.0, 0.6667, 0.5413], ["C", 0.0, 0.1667, 0.5413], ["Si", 0.1667, 0.5, 0.499], ["Si", 0.3333, 0.8333, 0.499], ["Si", 0.1667, 1.0, 0.499], ["Si", 0.3333, 0.3333, 0.499], ["Si", 0.5, 0.6667, 0.499], ["Si", 0.5, 0.1667, 0.499], ["Si", 0.6667, 0.5, 0.499], ["Si", 0.8333, 0.8333, 0.499], ["Si", 0.6667, 1.0, 0.499], ["Si", 0.8333, 0.3333, 0.499], ["Si", 0.0, 0.6667, 0.499], ["Si", 0.0, 0.1667, 0.499], ["C", 0.1667, 0.6667, 0.485], ["C", 0.3333, 0.0, 0.485], ["C", 0.1667, 0.1667, 0.485], ["C", 0.3333, 0.5, 0.485], ["C", 0.5, 0.8333, 0.485], ["C", 0.5, 0.3333, 0.485], ["C", 0.6667, 0.6667, 0.485], ["C", 0.8333, 0.0, 0.485], ["C", 0.6667, 0.1667, 0.485], ["C", 0.8333, 0.5, 0.485], ["C", 0.0, 0.8333, 0.485], ["C", 0.0, 0.3333, 0.485], ["Si", 0.1667, 0.6667, 0.4428], ["Si", 0.3333, 0.0, 0.4428], ["Si", 0.1667, 0.1667, 0.4428], ["Si", 0.3333, 0.5, 0.4428], ["Si", 0.5, 0.8333, 0.4428], ["Si", 0.5, 0.3333, 0.4428], ["Si", 0.6667, 0.6667, 0.4428], ["Si", 0.8333, 0.0, 0.4428], ["Si", 0.6667, 0.1667, 0.4428], ["Si", 0.8333, 0.5, 0.4428], ["Si", 0.0, 0.8333, 0.4428], ["Si", 0.0, 0.3333, 0.4428], ["C", 1.0, 0.5, 0.4289], ["C", 0.1667, 0.8333, 0.4289], ["C", 0.0, 0.0, 0.4289], ["C", 0.1667, 0.3333, 0.4289], ["C", 0.3333, 0.6667, 0.4289], ["C", 0.3333, 0.1667, 0.4289], ["C", 0.5, 0.5, 0.4289], ["C", 0.6667, 0.8333, 0.4289], ["C", 0.5, 1.0, 0.4289], ["C", 0.6667, 0.3333, 0.4289], ["C", 0.8333, 0.6667, 0.4289], ["C", 0.8333, 0.1667, 0.4289], ["Si", 1.0, 0.5, 0.3867], ["Si", 0.1667, 0.8333, 0.3867], ["Si", 0.0, 0.0, 0.3867], ["Si", 0.1667, 0.3333, 0.3867], ["Si", 0.3333, 0.6667, 0.3867], ["Si", 0.3333, 0.1667, 0.3867], ["Si", 0.5, 0.5, 0.3867], ["Si", 0.6667, 0.8333, 0.3867], ["Si", 0.5, 1.0, 0.3867], ["Si", 0.6667, 0.3333, 0.3867], ["Si", 0.8333, 0.6667, 0.3867], ["Si", 0.8333, 0.1667, 0.3867], ["C", 0.1667, 0.6667, 0.3726], ["C", 0.3333, 0.0, 0.3726], ["C", 0.1667, 0.1667, 0.3726], ["C", 0.3333, 0.5, 0.3726], ["C", 0.5, 0.8333, 0.3726], ["C", 0.5, 0.3333, 0.3726], ["C", 0.6667, 0.6667, 0.3726], ["C", 0.8333, 0.0, 0.3726], ["C", 0.6667, 0.1667, 0.3726], ["C", 0.8333, 0.5, 0.3726], ["C", 0.0, 0.8333, 0.3726], ["C", 0.0, 0.3333, 0.3726], ["H", 0.1667, 0.6667, 0.3487], ["H", 0.3333, 0.0, 0.3487], ["H", 0.1667, 0.1667, 0.3487], ["H", 0.3333, 0.5, 0.3487], ["H", 0.5, 0.8333, 0.3487], ["H", 0.5, 0.3333, 0.3487], ["H", 0.6667, 0.6667, 0.3487], ["H", 0.8333, 0.0, 0.3487], ["H", 0.6667, 0.1667, 0.3487], ["H", 0.8333, 0.5, 0.3487], ["H", 0.0, 0.8333, 0.3487], ["H", 0.0, 0.3333, 0.3487], ["Si", 0.9996, 0.5017, 0.9976], ["Si", 0.1688, 0.8366, 0.9994], ["Si", 0.995, 0.9967, 0.9996], ["Si", 0.1637, 0.3327, 0.9992], ["Si", 0.3344, 0.6741, 0.9988], ["Si", 0.3321, 0.166, 0.0018], ["Si", 0.491, 0.4962, 0.9998], ["Si", 0.6642, 0.8299, 0.0017], ["Si", 0.504, 0.0067, 0.0011], ["Si", 0.6676, 0.3371, 0.9993], ["Si", 0.831, 0.6648, 0.9998], ["Si", 0.8291, 0.1605, 0.0003], ["C", 0.1653, 0.668, 0.0132], ["C", 0.3334, 0.0007, 0.0147], ["C", 0.1632, 0.1652, 0.0136], ["C", 0.3285, 0.5019, 0.0137], ["C", 0.5004, 0.8363, 0.0144], ["C", 0.4984, 0.3334, 0.014], ["C", 0.6622, 0.6617, 0.0142], ["C", 0.8317, 0.9971, 0.015], ["C", 0.6693, 0.1715, 0.0147], ["C", 0.8346, 0.5012, 0.0139], ["C", 0.9994, 0.8333, 0.0135], ["C", 0.9971, 0.3324, 0.0128], ["Si", 0.166, 0.6665, 0.0555], ["Si", 0.3332, 0.0002, 0.0565], ["Si", 0.1663, 0.1664, 0.0561], ["Si", 0.3323, 0.5007, 0.0557], ["Si", 0.4998, 0.8336, 0.0562], ["Si", 0.4998, 0.3332, 0.0561], ["Si", 0.6658, 0.6653, 0.0561], ["Si", 0.8333, 0.9996, 0.0565], ["Si", 0.6676, 0.168, 0.0563], ["Si", 0.834, 0.5002, 0.0557], ["Si", 0.9999, 0.8331, 0.0558], ["Si", 0.9995, 0.3337, 0.0554], ["C", 0.1667, 0.5, 0.0701], ["C", 0.3333, 0.8333, 0.0701], ["C", 0.1667, 1.0, 0.0701], ["C", 0.3333, 0.3333, 0.0701], ["C", 0.5, 0.6667, 0.0701], ["C", 0.5, 0.1667, 0.0701], ["C", 0.6667, 0.5, 0.0701], ["C", 0.8333, 0.8333, 0.0701], ["C", 0.6667, 1.0, 0.0701], ["C", 0.8333, 0.3333, 0.0701], ["C", 0.0, 0.6667, 0.0701], ["C", 0.0, 0.1667, 0.0701], ["Si", 0.1667, 0.5, 0.1123], ["Si", 0.3333, 0.8333, 0.1123], ["Si", 0.1667, 1.0, 0.1123], ["Si", 0.3333, 0.3333, 0.1123], ["Si", 0.5, 0.6667, 0.1123], ["Si", 0.5, 0.1667, 0.1123], ["Si", 0.6667, 0.5, 0.1123], ["Si", 0.8333, 0.8333, 0.1123], ["Si", 0.6667, 1.0, 0.1123], ["Si", 0.8333, 0.3333, 0.1123], ["Si", 0.0, 0.6667, 0.1123], ["Si", 0.0, 0.1667, 0.1123], ["C", 0.1667, 0.6667, 0.1264], ["C", 0.3333, 0.0, 0.1264], ["C", 0.1667, 0.1667, 0.1264], ["C", 0.3333, 0.5, 0.1264], ["C", 0.5, 0.8333, 0.1264], ["C", 0.5, 0.3333, 0.1264], ["C", 0.6667, 0.6667, 0.1264], ["C", 0.8333, 0.0, 0.1264], ["C", 0.6667, 0.1667, 0.1264], ["C", 0.8333, 0.5, 0.1264], ["C", 0.0, 0.8333, 0.1264], ["C", 0.0, 0.3333, 0.1264], ["Si", 0.1667, 0.6667, 0.1685], ["Si", 0.3333, 0.0, 0.1685], ["Si", 0.1667, 0.1667, 0.1685], ["Si", 0.3333, 0.5, 0.1685], ["Si", 0.5, 0.8333, 0.1685], ["Si", 0.5, 0.3333, 0.1685], ["Si", 0.6667, 0.6667, 0.1685], ["Si", 0.8333, 0.0, 0.1685], ["Si", 0.6667, 0.1667, 0.1685], ["Si", 0.8333, 0.5, 0.1685], ["Si", 0.0, 0.8333, 0.1685], ["Si", 0.0, 0.3333, 0.1685], ["C", 1.0, 0.5, 0.1824], ["C", 0.1667, 0.8333, 0.1824], ["C", 0.0, 0.0, 0.1824], ["C", 0.1667, 0.3333, 0.1824], ["C", 0.3333, 0.6667, 0.1824], ["C", 0.3333, 0.1667, 0.1824], ["C", 0.5, 0.5, 0.1824], ["C", 0.6667, 0.8333, 0.1824], ["C", 0.5, 1.0, 0.1824], ["C", 0.6667, 0.3333, 0.1824], ["C", 0.8333, 0.6667, 0.1824], ["C", 0.8333, 0.1667, 0.1824], ["Si", 1.0, 0.5, 0.2247], ["Si", 0.1667, 0.8333, 0.2247], ["Si", 0.0, 0.0, 0.2247], ["Si", 0.1667, 0.3333, 0.2247], ["Si", 0.3333, 0.6667, 0.2247], ["Si", 0.3333, 0.1667, 0.2247], ["Si", 0.5, 0.5, 0.2247], ["Si", 0.6667, 0.8333, 0.2247], ["Si", 0.5, 1.0, 0.2247], ["Si", 0.6667, 0.3333, 0.2247], ["Si", 0.8333, 0.6667, 0.2247], ["Si", 0.8333, 0.1667, 0.2247], ["C", 0.1667, 0.6667, 0.2388], ["C", 0.3333, 0.0, 0.2388], ["C", 0.1667, 0.1667, 0.2388], ["C", 0.3333, 0.5, 0.2388], ["C", 0.5, 0.8333, 0.2388], ["C", 0.5, 0.3333, 0.2388], ["C", 0.6667, 0.6667, 0.2388], ["C", 0.8333, 0.0, 0.2388], ["C", 0.6667, 0.1667, 0.2388], ["C", 0.8333, 0.5, 0.2388], ["C", 0.0, 0.8333, 0.2388], ["C", 0.0, 0.3333, 0.2388], ["H", 0.1667, 0.6667, 0.2626], ["H", 0.3333, 0.0, 0.2626], ["H", 0.1667, 0.1667, 0.2626], ["H", 0.3333, 0.5, 0.2626], ["H", 0.5, 0.8333, 0.2626], ["H", 0.5, 0.3333, 0.2626], ["H", 0.6667, 0.6667, 0.2626], ["H", 0.8333, 0.0, 0.2626], ["H", 0.6667, 0.1667, 0.2626], ["H", 0.8333, 0.5, 0.2626], ["H", 0.0, 0.8333, 0.2626], ["H", 0.0, 0.3333, 0.2626], ["Ta", 0.1989, 0.4012, 0.743], ["O", 0.182, 0.852, 0.9632], ["La", 0.1796, 0.1515, 0.9304], ["O", 0.9753, 0.5537, 0.8294], ["O", 0.9982, 0.5019, 0.6481], ["O", 0.5643, 0.2205, 0.9072], ["La", 0.5152, 0.7778, 0.8681], ["O", 0.9698, 0.767, 0.7516], ["O", 0.8728, 0.4641, 0.7711], ["O", 0.4682, 0.5925, 0.9005], ["O", 0.4171, 0.1917, 0.8523], ["O", 0.3273, 0.6744, 0.6499], ["O", 0.6318, 0.9361, 0.913], ["O", 0.0418, 0.7026, 0.8728], ["O", 0.2301, 0.1057, 0.8049], ["La", 0.4769, 0.7985, 0.6889], ["O", 0.0915, 0.3808, 0.8431], ["O", 0.6177, 0.2085, 0.7746], ["O", 0.2893, 0.8466, 0.6996], ["O", 0.6603, 0.3273, 0.648], ["Ta", 0.9896, 0.6683, 0.7852], ["O", 0.469, 0.4834, 0.9639], ["O", 0.5729, 0.847, 0.7442], ["O", 0.9851, 0.9952, 0.9628], ["O", 0.4983, 0.1578, 0.6941], ["Ta", 0.1268, 0.5735, 0.8589], ["O", 0.1865, 0.051, 0.6988], ["La", 0.6313, 0.5626, 0.9269], ["O", 0.2681, 0.6965, 0.8915], ["O", 0.8069, 0.3337, 0.7023], ["La", 0.8389, 0.8835, 0.8201], ["O", 0.8278, 0.8257, 0.9151], ["O", 0.8888, 0.9066, 0.7047], ["O", 0.7489, 0.6055, 0.7912], ["O", 0.8299, 0.6642, 0.9637], ["O", 0.0313, 0.4396, 0.8936], ["La", 0.7632, 0.1115, 0.747], ["O", 0.4948, 0.0045, 0.6496], ["Ta", 0.797, 0.8039, 0.6702], ["O", 0.1816, 0.5417, 0.7204], ["O", 0.7544, 0.6836, 0.8555], ["O", 0.3426, 0.5235, 0.772], ["O", 0.6823, 0.0388, 0.6985], ["O", 0.0036, 0.2316, 0.7284], ["O", 0.512, 0.0263, 0.9657], ["O", 0.8047, 0.5202, 0.8997], ["O", 0.8271, 0.1762, 0.6482], ["O", 0.2922, 0.3407, 0.7171], ["La", 0.2241, 0.9544, 0.8504], ["O", 0.9792, 0.0826, 0.8514], ["O", 0.9632, 0.9728, 0.647], ["Ta", 0.9882, 0.2327, 0.874], ["O", 0.6683, 0.8442, 0.6476], ["O", 0.1323, 0.2627, 0.7768], ["La", 0.0641, 0.6179, 0.6894], ["O", 0.3953, 0.9695, 0.8103], ["Ta", 0.6743, 0.4186, 0.7727], ["La", 0.251, 0.5153, 0.9269], ["O", 0.1678, 0.6966, 0.7781], ["La", 0.4086, 0.7696, 0.7857], ["O", 0.6708, 0.8265, 0.9655], ["La", 0.396, 0.9268, 0.9253], ["Ta", 0.5813, 0.1905, 0.8678], ["La", 0.2786, 0.3483, 0.8156], ["O", 0.6004, 0.8162, 0.8195], ["La", 0.5026, 0.3901, 0.6869], ["O", 0.2019, 0.9717, 0.9051], ["O", 0.1742, 0.3394, 0.6475], ["La", 0.0941, 0.0336, 0.751], ["O", 0.8152, 0.1338, 0.9642], ["O", 0.6958, 0.3782, 0.8459], ["O", 0.8564, 0.9641, 0.7698], ["O", 0.0013, 0.5025, 0.9609], ["O", 0.842, 0.6748, 0.6495], ["O", 0.1819, 0.2943, 0.8921], ["Ta", 0.3087, 0.0085, 0.6777], ["O", 0.4685, 0.9836, 0.8696], ["Ta", 0.8337, 0.5671, 0.8582], ["Ta", 0.79, 0.9583, 0.9345], ["O", 0.7859, 0.2021, 0.8733], ["La", 0.8106, 0.309, 0.9298], ["Ta", 0.4064, 0.1228, 0.7883], ["Ta", 0.6895, 0.1959, 0.6761], ["O", 0.6346, 0.4687, 0.7365], ["O", 0.5066, 0.5076, 0.6469], ["O", 0.6726, 0.3503, 0.9634], ["O", 0.6384, 0.6741, 0.695], ["O", 0.1727, 0.8542, 0.6487], ["O", 0.1624, 0.3226, 0.963], ["La", 0.0085, 0.7439, 0.9261], ["O", 0.325, 0.0507, 0.7527], ["O", 0.296, 0.6537, 0.8356], ["O", 0.936, 0.136, 0.9143], ["La", 0.716, 0.7362, 0.7457], ["O", 0.0195, 0.8149, 0.8142], ["La", 0.0497, 0.1769, 0.6808], ["O", 0.3409, 0.6939, 0.9628], ["O", 0.3343, 0.165, 0.648], ["O", 0.4852, 0.3389, 0.7928]]}, "structure_after_r2scan": {"lattice_angstrom": [[9.228, 5.328, 0.0], [-9.228, 5.328, 0.0], [0.0, 0.0, 44.824]], "sites_fractional": [["Si", 0.9975, 0.5016, 0.6108], ["Si", 0.1694, 0.8369, 0.6114], ["Si", 0.9965, 0.9979, 0.6097], ["Si", 0.1639, 0.3387, 0.612], ["Si", 0.3294, 0.6642, 0.6137], ["Si", 0.3327, 0.1674, 0.6123], ["Si", 0.4972, 0.5, 0.6121], ["Si", 0.6661, 0.8343, 0.6103], ["Si", 0.4996, 0.0001, 0.6112], ["Si", 0.6655, 0.3316, 0.6107], ["Si", 0.8339, 0.6667, 0.6108], ["Si", 0.833, 0.1689, 0.6098], ["C", 0.1664, 0.6685, 0.5979], ["C", 0.3347, 0.0025, 0.5972], ["C", 0.1649, 0.1683, 0.5988], ["C", 0.332, 0.5009, 0.5978], ["C", 0.4979, 0.8318, 0.5985], ["C", 0.4989, 0.3336, 0.5979], ["C", 0.6666, 0.6674, 0.5978], ["C", 0.8319, 0.0006, 0.5967], ["C", 0.6652, 0.1657, 0.5966], ["C", 0.8304, 0.5003, 0.5972], ["C", 0.0004, 0.8329, 0.5972], ["C", 0.9987, 0.3354, 0.5967], ["Si", 0.1671, 0.667, 0.5557], ["Si", 0.3339, 0.0007, 0.5553], ["Si", 0.1667, 0.1673, 0.5557], ["Si", 0.3329, 0.5003, 0.5557], ["Si", 0.4991, 0.8325, 0.5557], ["Si", 0.4994, 0.333, 0.5556], ["Si", 0.6664, 0.6665, 0.5554], ["Si", 0.8328, 0.0001, 0.5548], ["Si", 0.666, 0.1664, 0.5549], ["Si", 0.8326, 0.5001, 0.5551], ["Si", 0.0002, 0.8328, 0.5551], ["Si", 0.0001, 0.3339, 0.5551], ["C", 0.1667, 0.5, 0.5413], ["C", 0.3333, 0.8333, 0.5413], ["C", 0.1667, 1.0, 0.5413], ["C", 0.3333, 0.3333, 0.5413], ["C", 0.5, 0.6667, 0.5413], ["C", 0.5, 0.1667, 0.5413], ["C", 0.6667, 0.5, 0.5413], ["C", 0.8333, 0.8333, 0.5413], ["C", 0.6667, 1.0, 0.5413], ["C", 0.8333, 0.3333, 0.5413], ["C", 0.0, 0.6667, 0.5413], ["C", 0.0, 0.1667, 0.5413], ["Si", 0.1667, 0.5, 0.499], ["Si", 0.3333, 0.8333, 0.499], ["Si", 0.1667, 1.0, 0.499], ["Si", 0.3333, 0.3333, 0.499], ["Si", 0.5, 0.6667, 0.499], ["Si", 0.5, 0.1667, 0.499], ["Si", 0.6667, 0.5, 0.499], ["Si", 0.8333, 0.8333, 0.499], ["Si", 0.6667, 1.0, 0.499], ["Si", 0.8333, 0.3333, 0.499], ["Si", 0.0, 0.6667, 0.499], ["Si", 0.0, 0.1667, 0.499], ["C", 0.1667, 0.6667, 0.485], ["C", 0.3333, 0.0, 0.485], ["C", 0.1667, 0.1667, 0.485], ["C", 0.3333, 0.5, 0.485], ["C", 0.5, 0.8333, 0.485], ["C", 0.5, 0.3333, 0.485], ["C", 0.6667, 0.6667, 0.485], ["C", 0.8333, 0.0, 0.485], ["C", 0.6667, 0.1667, 0.485], ["C", 0.8333, 0.5, 0.485], ["C", 0.0, 0.8333, 0.485], ["C", 0.0, 0.3333, 0.485], ["Si", 0.1667, 0.6667, 0.4428], ["Si", 0.3333, 0.0, 0.4428], ["Si", 0.1667, 0.1667, 0.4428], ["Si", 0.3333, 0.5, 0.4428], ["Si", 0.5, 0.8333, 0.4428], ["Si", 0.5, 0.3333, 0.4428], ["Si", 0.6667, 0.6667, 0.4428], ["Si", 0.8333, 0.0, 0.4428], ["Si", 0.6667, 0.1667, 0.4428], ["Si", 0.8333, 0.5, 0.4428], ["Si", 0.0, 0.8333, 0.4428], ["Si", 0.0, 0.3333, 0.4428], ["C", 1.0, 0.5, 0.4289], ["C", 0.1667, 0.8333, 0.4289], ["C", 0.0, 0.0, 0.4289], ["C", 0.1667, 0.3333, 0.4289], ["C", 0.3333, 0.6667, 0.4289], ["C", 0.3333, 0.1667, 0.4289], ["C", 0.5, 0.5, 0.4289], ["C", 0.6667, 0.8333, 0.4289], ["C", 0.5, 1.0, 0.4289], ["C", 0.6667, 0.3333, 0.4289], ["C", 0.8333, 0.6667, 0.4289], ["C", 0.8333, 0.1667, 0.4289], ["Si", 1.0, 0.5, 0.3867], ["Si", 0.1667, 0.8333, 0.3867], ["Si", 0.0, 0.0, 0.3867], ["Si", 0.1667, 0.3333, 0.3867], ["Si", 0.3333, 0.6667, 0.3867], ["Si", 0.3333, 0.1667, 0.3867], ["Si", 0.5, 0.5, 0.3867], ["Si", 0.6667, 0.8333, 0.3867], ["Si", 0.5, 1.0, 0.3867], ["Si", 0.6667, 0.3333, 0.3867], ["Si", 0.8333, 0.6667, 0.3867], ["Si", 0.8333, 0.1667, 0.3867], ["C", 0.1667, 0.6667, 0.3726], ["C", 0.3333, 0.0, 0.3726], ["C", 0.1667, 0.1667, 0.3726], ["C", 0.3333, 0.5, 0.3726], ["C", 0.5, 0.8333, 0.3726], ["C", 0.5, 0.3333, 0.3726], ["C", 0.6667, 0.6667, 0.3726], ["C", 0.8333, 0.0, 0.3726], ["C", 0.6667, 0.1667, 0.3726], ["C", 0.8333, 0.5, 0.3726], ["C", 0.0, 0.8333, 0.3726], ["C", 0.0, 0.3333, 0.3726], ["H", 0.1667, 0.6667, 0.3487], ["H", 0.3333, 0.0, 0.3487], ["H", 0.1667, 0.1667, 0.3487], ["H", 0.3333, 0.5, 0.3487], ["H", 0.5, 0.8333, 0.3487], ["H", 0.5, 0.3333, 0.3487], ["H", 0.6667, 0.6667, 0.3487], ["H", 0.8333, 0.0, 0.3487], ["H", 0.6667, 0.1667, 0.3487], ["H", 0.8333, 0.5, 0.3487], ["H", 0.0, 0.8333, 0.3487], ["H", 0.0, 0.3333, 0.3487], ["Si", 0.0011, 0.5006, 0.9974], ["Si", 0.1685, 0.8361, 0.9996], ["Si", 0.9942, 0.9936, 0.0002], ["Si", 0.1658, 0.3306, 0.9986], ["Si", 0.3349, 0.6729, 0.9984], ["Si", 0.3351, 0.1655, 0.0087], ["Si", 0.4935, 0.4977, 0.9993], ["Si", 0.6656, 0.8287, 0.0015], ["Si", 0.5062, 0.0061, 0.0008], ["Si", 0.6716, 0.3358, 0.9985], ["Si", 0.8341, 0.6638, 0.9998], ["Si", 0.8306, 0.1584, 0.9996], ["C", 0.1666, 0.6677, 0.0129], ["C", 0.3351, 0.9992, 0.0152], ["C", 0.165, 0.1632, 0.0136], ["C", 0.3299, 0.5007, 0.0131], ["C", 0.5014, 0.8353, 0.014], ["C", 0.5018, 0.3342, 0.0136], ["C", 0.6643, 0.661, 0.0139], ["C", 0.8323, 0.9962, 0.0151], ["C", 0.6711, 0.1703, 0.0143], ["C", 0.836, 0.4996, 0.0138], ["C", 0.0004, 0.8323, 0.0139], ["C", 0.9991, 0.3307, 0.0121], ["Si", 0.1658, 0.6661, 0.0553], ["Si", 0.3334, 0.999, 0.0574], ["Si", 0.1656, 0.1659, 0.0569], ["Si", 0.3324, 0.501, 0.0554], ["Si", 0.5003, 0.8335, 0.0559], ["Si", 0.5014, 0.3342, 0.0568], ["Si", 0.666, 0.6654, 0.0559], ["Si", 0.8328, 0.999, 0.0565], ["Si", 0.6686, 0.1679, 0.056], ["Si", 0.8345, 0.4996, 0.0556], ["Si", 0.9994, 0.8323, 0.0559], ["Si", 0.9997, 0.3337, 0.0551], ["C", 0.1667, 0.5, 0.0701], ["C", 0.3333, 0.8333, 0.0701], ["C", 0.1667, 1.0, 0.0701], ["C", 0.3333, 0.3333, 0.0701], ["C", 0.5, 0.6667, 0.0701], ["C", 0.5, 0.1667, 0.0701], ["C", 0.6667, 0.5, 0.0701], ["C", 0.8333, 0.8333, 0.0701], ["C", 0.6667, 1.0, 0.0701], ["C", 0.8333, 0.3333, 0.0701], ["C", 0.0, 0.6667, 0.0701], ["C", 0.0, 0.1667, 0.0701], ["Si", 0.1667, 0.5, 0.1123], ["Si", 0.3333, 0.8333, 0.1123], ["Si", 0.1667, 1.0, 0.1123], ["Si", 0.3333, 0.3333, 0.1123], ["Si", 0.5, 0.6667, 0.1123], ["Si", 0.5, 0.1667, 0.1123], ["Si", 0.6667, 0.5, 0.1123], ["Si", 0.8333, 0.8333, 0.1123], ["Si", 0.6667, 1.0, 0.1123], ["Si", 0.8333, 0.3333, 0.1123], ["Si", 0.0, 0.6667, 0.1123], ["Si", 0.0, 0.1667, 0.1123], ["C", 0.1667, 0.6667, 0.1264], ["C", 0.3333, 0.0, 0.1264], ["C", 0.1667, 0.1667, 0.1264], ["C", 0.3333, 0.5, 0.1264], ["C", 0.5, 0.8333, 0.1264], ["C", 0.5, 0.3333, 0.1264], ["C", 0.6667, 0.6667, 0.1264], ["C", 0.8333, 0.0, 0.1264], ["C", 0.6667, 0.1667, 0.1264], ["C", 0.8333, 0.5, 0.1264], ["C", 0.0, 0.8333, 0.1264], ["C", 0.0, 0.3333, 0.1264], ["Si", 0.1667, 0.6667, 0.1685], ["Si", 0.3333, 0.0, 0.1685], ["Si", 0.1667, 0.1667, 0.1685], ["Si", 0.3333, 0.5, 0.1685], ["Si", 0.5, 0.8333, 0.1685], ["Si", 0.5, 0.3333, 0.1685], ["Si", 0.6667, 0.6667, 0.1685], ["Si", 0.8333, 0.0, 0.1685], ["Si", 0.6667, 0.1667, 0.1685], ["Si", 0.8333, 0.5, 0.1685], ["Si", 0.0, 0.8333, 0.1685], ["Si", 0.0, 0.3333, 0.1685], ["C", 1.0, 0.5, 0.1824], ["C", 0.1667, 0.8333, 0.1824], ["C", 0.0, 0.0, 0.1824], ["C", 0.1667, 0.3333, 0.1824], ["C", 0.3333, 0.6667, 0.1824], ["C", 0.3333, 0.1667, 0.1824], ["C", 0.5, 0.5, 0.1824], ["C", 0.6667, 0.8333, 0.1824], ["C", 0.5, 1.0, 0.1824], ["C", 0.6667, 0.3333, 0.1824], ["C", 0.8333, 0.6667, 0.1824], ["C", 0.8333, 0.1667, 0.1824], ["Si", 1.0, 0.5, 0.2247], ["Si", 0.1667, 0.8333, 0.2247], ["Si", 0.0, 0.0, 0.2247], ["Si", 0.1667, 0.3333, 0.2247], ["Si", 0.3333, 0.6667, 0.2247], ["Si", 0.3333, 0.1667, 0.2247], ["Si", 0.5, 0.5, 0.2247], ["Si", 0.6667, 0.8333, 0.2247], ["Si", 0.5, 1.0, 0.2247], ["Si", 0.6667, 0.3333, 0.2247], ["Si", 0.8333, 0.6667, 0.2247], ["Si", 0.8333, 0.1667, 0.2247], ["C", 0.1667, 0.6667, 0.2388], ["C", 0.3333, 0.0, 0.2388], ["C", 0.1667, 0.1667, 0.2388], ["C", 0.3333, 0.5, 0.2388], ["C", 0.5, 0.8333, 0.2388], ["C", 0.5, 0.3333, 0.2388], ["C", 0.6667, 0.6667, 0.2388], ["C", 0.8333, 0.0, 0.2388], ["C", 0.6667, 0.1667, 0.2388], ["C", 0.8333, 0.5, 0.2388], ["C", 0.0, 0.8333, 0.2388], ["C", 0.0, 0.3333, 0.2388], ["H", 0.1667, 0.6667, 0.2626], ["H", 0.3333, 0.0, 0.2626], ["H", 0.1667, 0.1667, 0.2626], ["H", 0.3333, 0.5, 0.2626], ["H", 0.5, 0.8333, 0.2626], ["H", 0.5, 0.3333, 0.2626], ["H", 0.6667, 0.6667, 0.2626], ["H", 0.8333, 0.0, 0.2626], ["H", 0.6667, 0.1667, 0.2626], ["H", 0.8333, 0.5, 0.2626], ["H", 0.0, 0.8333, 0.2626], ["H", 0.0, 0.3333, 0.2626], ["Ta", 0.2602, 0.3955, 0.7412], ["O", 0.1857, 0.8615, 0.9636], ["La", 0.1751, 0.1202, 0.9285], ["O", 0.9854, 0.5318, 0.8304], ["O", 0.9878, 0.5029, 0.6466], ["O", 0.5839, 0.2062, 0.9058], ["La", 0.5314, 0.7622, 0.8667], ["O", 0.9769, 0.743, 0.7545], ["O", 0.895, 0.4446, 0.7717], ["O", 0.4843, 0.5802, 0.9], ["O", 0.4301, 0.17, 0.8511], ["O", 0.3225, 0.6597, 0.6501], ["O", 0.6426, 0.9197, 0.9117], ["O", 0.051, 0.6869, 0.8734], ["O", 0.2542, 0.0681, 0.8019], ["La", 0.4895, 0.7746, 0.6915], ["O", 0.1374, 0.3892, 0.8446], ["O", 0.6459, 0.1892, 0.77], ["O", 0.3137, 0.8316, 0.6977], ["O", 0.6685, 0.3196, 0.6473], ["Ta", 0.0012, 0.6434, 0.7877], ["O", 0.4749, 0.4828, 0.9632], ["O", 0.6011, 0.8412, 0.7454], ["O", 0.9848, 0.993, 0.9636], ["O", 0.514, 0.1525, 0.6932], ["Ta", 0.1424, 0.5657, 0.8603], ["O", 0.2072, 0.0233, 0.7012], ["La", 0.6482, 0.5554, 0.9275], ["O", 0.276, 0.6807, 0.8944], ["O", 0.8247, 0.3219, 0.7005], ["La", 0.8614, 0.8787, 0.8207], ["O", 0.8471, 0.8196, 0.9159], ["O", 0.915, 0.9274, 0.7054], ["O", 0.7629, 0.5774, 0.793], ["O", 0.8401, 0.6637, 0.9637], ["O", 0.0434, 0.4211, 0.8945], ["La", 0.7923, 0.0948, 0.7447], ["O", 0.5022, 0.0042, 0.6483], ["Ta", 0.8185, 0.8178, 0.6711], ["O", 0.3079, 0.5753, 0.722], ["O", 0.7622, 0.6725, 0.8566], ["O", 0.3722, 0.498, 0.777], ["O", 0.6905, 0.0241, 0.6981], ["O", 0.0753, 0.3024, 0.7189], ["O", 0.5087, 0.0294, 0.9656], ["O", 0.8161, 0.5078, 0.8996], ["O", 0.8262, 0.168, 0.6463], ["O", 0.3479, 0.3266, 0.7159], ["La", 0.2532, 0.924, 0.8483], ["O", 0.0158, 0.0983, 0.846], ["O", 0.9749, 0.9795, 0.6465], ["Ta", 0.0101, 0.2292, 0.8734], ["O", 0.6781, 0.8396, 0.6482], ["O", 0.1622, 0.2322, 0.7697], ["La", 0.101, 0.5148, 0.6864], ["O", 0.449, 0.9629, 0.8105], ["Ta", 0.6959, 0.3993, 0.7718], ["La", 0.2735, 0.5019, 0.9276], ["O", 0.1835, 0.6845, 0.7801], ["La", 0.4258, 0.7473, 0.7841], ["O", 0.6734, 0.8221, 0.9653], ["La", 0.4106, 0.9134, 0.9249], ["Ta", 0.5983, 0.1747, 0.8664], ["La", 0.2862, 0.3003, 0.8138], ["O", 0.6185, 0.7927, 0.8182], ["La", 0.563, 0.4048, 0.685], ["O", 0.2167, 0.9532, 0.9038], ["O", 0.1535, 0.3452, 0.6484], ["La", 0.122, 0.9936, 0.7517], ["O", 0.8187, 0.1298, 0.9633], ["O", 0.7067, 0.3677, 0.8462], ["O", 0.8838, 0.9541, 0.7705], ["O", 0.003, 0.5021, 0.9605], ["O", 0.8398, 0.6784, 0.6487], ["O", 0.1966, 0.277, 0.8934], ["Ta", 0.3278, 0.9879, 0.6772], ["O", 0.4874, 0.9672, 0.8698], ["Ta", 0.8442, 0.5573, 0.858], ["Ta", 0.8006, 0.9475, 0.9344], ["O", 0.8056, 0.1908, 0.8698], ["La", 0.8209, 0.3004, 0.9292], ["Ta", 0.4389, 0.0957, 0.7858], ["Ta", 0.6984, 0.1799, 0.6756], ["O", 0.6665, 0.4628, 0.7361], ["O", 0.499, 0.5007, 0.6481], ["O", 0.6766, 0.3487, 0.9625], ["O", 0.6689, 0.6776, 0.6966], ["O", 0.186, 0.8597, 0.6475], ["O", 0.1678, 0.3097, 0.9627], ["La", 0.0253, 0.7202, 0.9268], ["O", 0.351, 0.9996, 0.7523], ["O", 0.305, 0.6844, 0.8374], ["O", 0.9434, 0.1194, 0.9121], ["La", 0.7361, 0.7218, 0.7481], ["O", 0.0258, 0.7914, 0.8168], ["La", 0.1264, 0.1716, 0.6803], ["O", 0.341, 0.6898, 0.9622], ["O", 0.3299, 0.162, 0.6493], ["O", 0.5027, 0.3075, 0.7904]]}, "definitions": "The barrier for holes is the channel's valence edge less the insulator's, and that for electrons is the insulator's conduction edge less the channel's. By our own rule, the glass's valence edge passes over one filled level for every 20 anions, which in oxides usually puts it 0.2 to 0.7 eV under the highest, and with nitrogen can put it further. Its conduction edge passes over up to as many empty levels that are spread over fewer than ten atoms.", "run_times": ["r²SCAN and HSE06 on the channel's crystal (8 atoms): 8 s on 16 vCPUs (Intel Xeon).", "melt, quench and vibrations of the glass with PET-MAD, 6 runs (93 atoms): 707 to 1,874 s each on 4 vCPUs (AMD EPYC, Intel Xeon).", "r²SCAN relaxation of the glass in the DFT code, 6 runs (93 atoms): 169 to 746 s each on 16 vCPUs (AMD EPYC, Intel Xeon).", "levels of the glass in the DFT code, once with HSE06 and twice with dielectric-dependent PBE0, 6 runs (93 atoms): 213 to 417 s each on 16 vCPUs (AMD EPYC, Intel Xeon).", "melt and quench of the insulator on the channel with PET-MAD, 10 runs (267 atoms): 1,206 to 1,917 s each on 16 vCPUs (AMD EPYC).", "r²SCAN relaxation of the stack in the DFT code, 10 runs (363 atoms): 194 to 410 s each on 16 vCPUs (AMD EPYC, Intel Xeon)."]}